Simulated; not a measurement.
{"material": "Mg(0001) on Zr-ended Zr₂SnC(0001) (211 MAX structure)", "family": "metal films on conducting carbides and nitrides", "design": {"metal": "Mg(0001)", "substrate": "Zr2SnC(0001):Zr"}, "interface": "Mg(0001) on Zr-ended Zr₂SnC(0001) (211 MAX structure)", "metal_structure": "hcp", "model": "A clean film on a clean face, at 0 K. It is strained to a common cell with at least six of its atoms to a layer, and never to a smaller one or a multiple of that, even where the two lattices match, so it usually meets the face at many different sites. The work of adhesion is the work to part them, or twice the metal's surface energy if that is less. The contact angle follows from it by the Young–Dupré equation.", "method": "r²SCAN+rVV10 with PAW at 450 eV, in the DFT code. The learned potential PET-MAD searched for the face's reconstruction and the film's placing, and DFT relaxed the lowest that it found, with the ceramic's lower half held and the film's outer layers rigid. There is no dipole correction. Each material's crystal and surface energy, and an insulator's band edges, were calculated once beforehand, and aren't among this design's timed runs.", "check_against_measurements": {"summary": "The work of adhesion was compared with published wetting, mostly read at second hand (Samsonov 1980, Xiao 1996, Nicholas 1998, Frage 2002, and others). Nearly all is of liquid drops, whose works were divided by 0.78, the median ratio of the liquids' measured tensions to the calculated surface energies. Only six pairs on these crystals were scored, too few for a verdict. Changes between Ag, Cu, Co and Ni on TiN were 0.89 J/m² off, against 1.68 for predicting none. The one change of substrate was 2.7 J/m² off, against a single doubtful angle for Co on ZrN, so the least change is supported only for a change of metal. On TiN and TiC, Ag, Cu, Co and Sn came out 0.5 to 1.2 J/m² too high. Pairs that reacted in the laboratory or were disputed were left out, though some are allowed here, such as Co on TiC. The angle was not scored, and the height is unchecked. Those six are all on the rock salt structure. Two that were found later, Cu on Mo₂C and Ag on Ti₂SnC, were missed by 0.1 and 0.2 J/m². The second was calculated to wet fully, so its value is just twice silver's surface energy. The other structures are unchecked, as are films of Sb, Bi and compounds.", "properties": {"work of adhesion": {"bar": "missed, with an error in a change of 1.30 J/m² where at most 0.45 was allowed, on 4 independent changes where 8 were needed", "least_change_taken_as_resolved": "1.5 J/m²"}}}, "warnings": ["This face's ending names its highest atoms, or an ionic crystal's highest cation, which needn't make up its whole outer plane."], "work_of_adhesion_J_per_m2": 1.33, "work_to_part_J_per_m2": 2.46, "work_to_part_before_sides_relax_J_per_m2": 2.63, "work_to_part_by_PET_MAD_J_per_m2": 2.27, "given_back_as_sides_relax_J_per_m2": {"film": 0.16, "ceramic": 0.01}, "contact_angle_degrees": 0, "metal_surface_energy_J_per_m2": 0.66, "ceramic_surface_energy_mean_of_both_faces_J_per_m2": 2.14, "first_layer_above_highest_ceramic_atom_angstrom": 2.65, "first_layer_to_nearest_ceramic_atom": {"Mg–Sn": {"least_angstrom": 7.7, "mean_angstrom": 7.73, "film_atoms": 9, "film_atoms_near_the_least": 9, "near_means_within_angstrom": 0.35}, "Mg–Zr": {"least_angstrom": 3.01, "mean_angstrom": 3.1, "film_atoms": 9, "film_atoms_near_the_least": 9, "near_means_within_angstrom": 0.35}, "Mg–C": {"least_angstrom": 3.89, "mean_angstrom": 4.11, "film_atoms": 9, "film_atoms_near_the_least": 8, "near_means_within_angstrom": 0.35}}, "in_the_top_angstrom_of_a_cell_of_the_bare_face": "1 Zr", "area_angstrom2": 78.5, "film_principal_strains": [0.0667, -0.0689], "angle_as_laid_between_film_shortest_in_plane_bond_and_face_shortest_repeat_degrees": 17.0, "k_mesh": [3, 3, 1], "crystals": ["Zr₂SnC is indexed in P63/mmc, with a = 3.366 Å, c = 14.620 Å, as DFT relaxed it. It started from the Materials Project's entry mp-4613, which PET-MAD relaxed first."], "structure_relaxed_by_PET_MAD": {"cell_angstrom": [[-1.683, -8.744, 0.0], [8.414, -2.915, 0.0], [0.0, 0.0, 33.826]], "elements": ["Sn", "Sn", "Sn", "Sn", "Sn", "Sn", "Sn", "Sn", "Zr", "Zr", "Zr", "Zr", "Zr", "Zr", "Zr", "Zr", "C", "C", "C", "C", "C", "C", "C", "C", "Zr", "Zr", "Zr", "Zr", "Zr", "Zr", "Zr", "Zr", "Sn", "Sn", "Sn", "Sn", "Sn", "Sn", "Sn", "Sn", "Zr", "Zr", "Zr", "Zr", "Zr", "Zr", "Zr", "Zr", "C", "C", "C", "C", "C", "C", "C", "C", "Zr", "Zr", "Zr", "Zr", "Zr", "Zr", "Zr", "Zr", "Mg", "Mg", "Mg", "Mg", "Mg", "Mg", "Mg", "Mg", "Mg", "Mg", "Mg", "Mg", "Mg", "Mg", "Mg", "Mg", "Mg", "Mg", "Mg", "Mg", "Mg", "Mg", "Mg", "Mg", "Mg", "Mg", "Mg", "Mg", "Mg", "Mg", "Mg", "Mg", "Mg", "Mg", "Mg", "Mg"], "positions_angstrom": [[1.682, -6.799, 5.5], [6.731, -9.714, 5.5], [3.365, -3.885, 5.5], [-0.0, -3.885, 5.5], [5.048, -6.799, 5.5], [1.682, -0.97, 5.5], [6.731, -3.885, 5.5], [3.365, -9.714, 5.5], [3.366, -7.773, 8.073], [0.0, -7.773, 8.073], [5.048, -4.858, 8.073], [1.683, -4.858, 8.073], [6.731, -7.773, 8.073], [3.366, -1.944, 8.073], [0.0, -1.944, 8.073], [5.048, -10.687, 8.073], [5.048, -8.744, 9.316], [1.683, -8.744, 9.316], [6.731, -5.829, 9.316], [3.365, -5.829, 9.316], [-0.0, -5.829, 9.316], [5.048, -2.914, 9.316], [1.683, -2.914, 9.316], [8.414, -2.914, 9.316], [1.683, -6.801, 10.563], [6.731, -9.715, 10.563], [3.366, -3.886, 10.563], [0.0, -3.886, 10.563], [5.048, -6.801, 10.563], [1.683, -0.972, 10.563], [6.731, -3.886, 10.563], [3.366, -9.715, 10.563], [3.379, -7.778, 12.983], [0.01, -7.778, 12.981], [5.053, -4.866, 12.987], [1.693, -4.855, 12.983], [6.742, -7.781, 12.987], [3.374, -1.946, 12.983], [0.001, -1.951, 12.987], [5.057, -10.7, 12.986], [1.692, -6.785, 15.404], [6.733, -9.717, 15.408], [3.374, -3.87, 15.418], [0.004, -3.883, 15.42], [5.056, -6.797, 15.42], [1.68, -0.967, 15.409], [6.721, -3.889, 15.42], [3.372, -9.707, 15.41], [5.054, -8.748, 16.646], [1.69, -8.72, 16.628], [6.724, -5.847, 16.661], [3.376, -5.816, 16.638], [0.02, -5.826, 16.651], [5.04, -2.906, 16.657], [1.689, -2.898, 16.658], [8.41, -2.928, 16.652], [3.374, -7.753, 17.894], [-0.006, -7.766, 17.871], [5.044, -4.853, 17.942], [1.728, -4.827, 17.893], [6.741, -7.82, 17.908], [3.36, -1.875, 17.896], [-0.039, -1.963, 17.897], [5.043, -10.698, 17.9], [2.214, -11.857, 20.586], [1.397, -8.224, 20.565], [-1.254, -13.534, 20.624], [5.105, -12.461, 20.531], [4.106, -9.302, 20.538], [1.594, -14.715, 20.564], [7.993, -13.431, 20.619], [6.93, -10.059, 20.56], [4.401, -15.373, 20.636], [2.942, -13.298, 23.135], [2.253, -9.922, 23.116], [0.157, -15.386, 23.212], [5.782, -14.119, 23.127], [5.087, -10.832, 23.16], [2.93, -16.414, 23.168], [0.135, -12.275, 23.15], [7.907, -11.738, 23.166], [5.776, -17.273, 23.218], [1.654, -11.548, 25.763], [1.28, -8.31, 25.763], [-0.777, -13.815, 25.763], [4.458, -12.52, 25.763], [4.084, -9.281, 25.763], [2.028, -14.787, 25.763], [7.263, -13.491, 25.763], [6.889, -10.253, 25.763], [4.832, -15.758, 25.763], [2.713, -12.952, 28.326], [2.339, -9.713, 28.326], [0.282, -15.218, 28.326], [5.518, -13.923, 28.326], [5.144, -10.685, 28.326], [3.087, -16.19, 28.326], [-0.092, -11.98, 28.326], [7.948, -11.656, 28.326], [5.892, -17.162, 28.326]]}, "structure_relaxed_by_DFT": {"cell_angstrom": [[-1.683, -8.744, 0.0], [8.414, -2.915, 0.0], [0.0, 0.0, 33.826]], "elements": ["Sn", "Sn", "Sn", "Sn", "Sn", "Sn", "Sn", "Sn", "Zr", "Zr", "Zr", "Zr", "Zr", "Zr", "Zr", "Zr", "C", "C", "C", "C", "C", "C", "C", "C", "Zr", "Zr", "Zr", "Zr", "Zr", "Zr", "Zr", "Zr", "Sn", "Sn", "Sn", "Sn", "Sn", "Sn", "Sn", "Sn", "Zr", "Zr", "Zr", "Zr", "Zr", "Zr", "Zr", "Zr", "C", "C", "C", "C", "C", "C", "C", "C", "Zr", "Zr", "Zr", "Zr", "Zr", "Zr", "Zr", "Zr", "Mg", "Mg", "Mg", "Mg", "Mg", "Mg", "Mg", "Mg", "Mg", "Mg", "Mg", "Mg", "Mg", "Mg", "Mg", "Mg", "Mg", "Mg", "Mg", "Mg", "Mg", "Mg", "Mg", "Mg", "Mg", "Mg", "Mg", "Mg", "Mg", "Mg", "Mg", "Mg", "Mg", "Mg", "Mg", "Mg"], "positions_angstrom": [[1.682, -6.799, 5.5], [6.731, -9.714, 5.5], [3.365, -3.885, 5.5], [-0.0, -3.885, 5.5], [5.048, -6.799, 5.5], [1.682, -0.97, 5.5], [6.731, -3.885, 5.5], [3.365, -9.714, 5.5], [3.366, -7.773, 8.073], [0.0, -7.773, 8.073], [5.048, -4.858, 8.073], [1.683, -4.858, 8.073], [6.731, -7.773, 8.073], [3.366, -1.944, 8.073], [0.0, -1.944, 8.073], [5.048, -10.687, 8.073], [5.048, -8.744, 9.316], [1.683, -8.744, 9.316], [6.731, -5.829, 9.316], [3.365, -5.829, 9.316], [-0.0, -5.829, 9.316], [5.048, -2.914, 9.316], [1.683, -2.914, 9.316], [8.414, -2.914, 9.316], [1.683, -6.801, 10.563], [6.731, -9.715, 10.563], [3.366, -3.886, 10.563], [0.0, -3.886, 10.563], [5.048, -6.801, 10.563], [1.683, -0.972, 10.563], [6.731, -3.886, 10.563], [3.366, -9.715, 10.563], [3.37, -7.765, 12.964], [0.004, -7.766, 12.965], [5.044, -4.852, 12.967], [1.682, -4.844, 12.968], [6.734, -7.765, 12.969], [3.366, -1.939, 12.965], [-0.006, -1.938, 12.969], [5.05, -10.686, 12.968], [1.701, -6.798, 15.383], [6.744, -9.728, 15.382], [3.381, -3.88, 15.396], [0.014, -3.897, 15.396], [5.066, -6.805, 15.394], [1.687, -0.983, 15.386], [6.73, -3.902, 15.394], [3.379, -9.718, 15.383], [5.063, -8.756, 16.628], [1.696, -8.733, 16.616], [6.73, -5.857, 16.647], [3.388, -5.828, 16.627], [0.028, -5.837, 16.636], [5.048, -2.915, 16.64], [1.695, -2.908, 16.646], [8.417, -2.94, 16.629], [3.384, -7.77, 17.853], [-0.004, -7.786, 17.832], [5.05, -4.863, 17.9], [1.734, -4.844, 17.856], [6.753, -7.83, 17.868], [3.373, -1.89, 17.864], [-0.032, -1.977, 17.863], [5.056, -10.708, 17.85], [2.11, -11.918, 20.556], [1.392, -8.209, 20.538], [-1.238, -13.476, 20.605], [5.045, -12.46, 20.485], [4.058, -9.37, 20.501], [1.588, -14.748, 20.515], [7.964, -13.344, 20.609], [6.92, -10.029, 20.519], [4.388, -15.396, 20.616], [2.92, -13.313, 23.101], [2.244, -9.952, 23.077], [0.153, -15.355, 23.179], [5.781, -14.067, 23.085], [5.094, -10.839, 23.122], [2.897, -16.445, 23.13], [0.11, -12.256, 23.133], [7.932, -11.68, 23.15], [5.767, -17.238, 23.178], [1.657, -11.542, 25.727], [1.283, -8.304, 25.727], [-0.774, -13.809, 25.727], [4.462, -12.514, 25.727], [4.088, -9.275, 25.727], [2.031, -14.78, 25.727], [7.266, -13.485, 25.727], [6.892, -10.246, 25.727], [4.836, -15.752, 25.727], [2.716, -12.945, 28.29], [2.342, -9.707, 28.29], [0.286, -15.212, 28.29], [5.521, -13.917, 28.29], [5.147, -10.678, 28.29], [3.09, -16.184, 28.29], [-0.088, -11.974, 28.29], [7.952, -11.65, 28.29], [5.895, -17.155, 28.29]]}, "work_of_adhesion_is_capped": "The calculated work to part is larger than the metal's own work of cohesion, so the work of adhesion is the latter. The work to part is the interface's, and a margin of under about 0.1 J/m² doesn't settle which would break first.", "run_times": ["search of a film's placings with PET-MAD (100 atoms): 58 s on 16 vCPUs (AMD EPYC).", "r²SCAN+rVV10 relaxation of a slab, 5 runs (36 to 100 atoms): 34 to 250 s each on 16 vCPUs (AMD EPYC, Intel Xeon)."]}